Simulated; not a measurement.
{"formula": "Sr3Tl5", "space_group": "Cmcm", "property": "surface energy and work function", "of": {"face": "(1 1 0)", "termination": "half a plane of Tl, with Tl at 0.48 Å beneath it as cut"}, "method": {"name": "r²SCAN on a slab", "program": "dft", "known_error": "In our r²SCAN tests, work functions were 0.2 eV too low on average and up to 0.7 (37 faces of 16 crystals), and five elements' mean surface energies within 21% of measurement; compounds' are untested."}, "notes": ["The surface stress is rough: in our test on one face of a metal, it went from 0.8 to 1.9 N/m with the mesh and the thickness.", "The cut leaves half of one plane on each side, and a face that ends in a whole plane can have very different values.", "The cut breaks 20.9 Sr–Tl (3.37 to 3.65 Å) and 2.6 Tl–Tl (3.73 Å) bonds per nm², for the two new faces together.", "The slab is bare and stoichiometric. A learned potential (PET-OMat) chose its cut and starting positions, from which r²SCAN relaxed it. A reconstruction may have been missed, and no other thickness was tried.", "The values leave out spin–orbit coupling."], "values": {"surface_energy_J_per_m2": 0.55, "work_function_eV": 3.34, "tensile_surface_stress_averaged_over_directions_N_per_m": 0.4, "outer_atoms_move_out_from_slab_middle_A": {"Tl": 0.0}}, "structure": {"cell": {"a": 10.666, "b": 8.729, "c": 11.117}, "sites": [["Sr", "4c", 0, 0.1108, 0.25], ["Sr", "8e", 0.2917, 0, 0], ["Tl", "4c", 0, 0.497, 0.25], ["Tl", "8f", 0, 0.1949, 0.5456], ["Tl", "8g", 0.2029, 0.7718, 0.25]], "relaxed_in": "r²SCAN", "starting_structure": "a calculated one from the Materials Project", "slab": {"atoms": 32, "thickness_A": 13.5, "surface_cell": {"a": 6.89, "b": 11.12, "gamma": 90.0}}}, "ground_state": {"method": "r²SCAN", "program": "dft", "energy_above_hull_meV_per_atom": 22, "magnetic_order": "none"}, "notes_on_the_results": {"notes": ["Another cut of this face gives 0.58 J/m²."]}, "run_times": {"this_property": ["The learned potential PET-OMat, first guess at the structure, which DFT may not use (16 atoms): 9 s on 4 vCPUs (Intel Xeon).", "The learned potential PET-OMat, screening and relaxations of candidate slabs, 3 runs (at most 112 atoms): from 45 s (1 face) to 6.9 min (13 faces) on 16 vCPUs (AMD EPYC), summing to 9.2 min.", "r²SCAN relaxation in a fixed cell, 5 runs (cell with vacuum): from 28 s (16 atoms, 36 k-points, 5 steps) to 4.0 min (32 atoms, 18 k-points, 12 steps) on 16 vCPUs (AMD EPYC), summing to 9.2 min.", "r²SCAN single point, 9 runs: from 22 s (16 atoms, 64 k-points, cell with vacuum) to 93 s (32 atoms, 32 k-points, cell with vacuum) on 16 vCPUs (AMD EPYC), summing to 7.5 min.", "Together these used 6.9 vCPU-hours.", "These runs were for 5 cuts of its faces together."]}}